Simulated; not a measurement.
{"formula": "Ca2MgRhO6", "space_group": "C2/m", "property": "phonon spectrum", "method": {"name": "harmonic phonons by finite displacements in r²SCAN", "program": "Our DFT code for the forces and phonopy 4.13 for the interpolation, with our own scripts for the force constants and sums", "known_error": "In our tests of r²SCAN, 11 of 136 crystals with a measured structure had an imaginary mode, and in 7 crystals whose lowest mode was at 20i to 73i cm⁻¹, VASP's lay within 9 cm⁻¹ of it."}, "notes": ["The force constants are from frozen waves at 8 distinct wavevectors, on a superlattice that is at least 10 Å across.", "Its magnetic state has less symmetry than its space group, as has any distortion that comes with it, which can split modes, and where it makes two kinds of one named point, the softer is listed.", "The zone's boundary is listed only where a wave doubles the cell.", "The dispersion's lines are in the reciprocal axes of the conventional cell, and run from Γ up to the wave that doubles the primitive cell. A point with * is interpolated, which is least sure for the lowest branches, and can make a real mode imaginary. The moments make some equivalent directions unlike. Each line is only one of those, and its indices don't say which. Without the LO–TO splitting, its longitudinal modes may be too low at ζ = 0, and any interpolated point is less sure.", "A negative frequency is an imaginary one.", "Wavevectors q are in the reciprocal axes of the conventional cell.", "The remaining notes are on the crystal's structure and ground state.", "r²SCAN can choose the wrong magnetic order, or give one to a crystal that really has none."], "caution": "Some of these results are doubtful; see the notes after them.", "structure": {"cell": {"a": 9.363, "b": 5.431, "c": 5.482, "beta": 125.06}, "sites": [["Ca", "4i", 0.2491, 0, 0.7335], ["Mg", "2a", 0, 0, 0], ["Rh", "2d", 0, 0.5, 0.5], ["O", "4i", 0.2602, 0, 0.1663], ["O", "8j", 0.0521, 0.2543, 0.3112]], "relaxed_in": "r²SCAN", "starting_structure": "a calculated one from the Alexandria database"}, "values": {"has_imaginary_modes": true, "most_imaginary_frequency_cm-1": -119, "most_imaginary_at": "q = (1, 0, 0)", "highest_frequency_cm-1": 752, "optical_frequencies_at_gamma_cm-1": [95, 117, 119, 189, 199, 202, 216, 236, 259, 269, 291, 303, 332, 342, 361, 383, 398, 403, 414, 426, 448, 518, 524, 604, 612, 650, 735], "frequencies_at_zone_boundary_cm-1": {"q = (1, 0, 0)": [-119, 70, 118, 140, 154, 159, 177, 187, 197, 212, 215, 258, 292, 308, 317, 331, 341, 369, 371, 398, 421, 444, 467, 468, 535, 625, 634, 647, 667, 717], "q = (1, 0, 1/2)": [-15, 93, 120, 131, 136, 143, 147, 177, 226, 226, 229, 232, 283, 321, 341, 351, 354, 355, 366, 368, 404, 426, 470, 475, 568, 572, 575, 595, 725, 746], "q = (1/2, 1/2, 0)": [54, 63, 111, 130, 144, 174, 188, 195, 201, 223, 236, 290, 291, 311, 324, 331, 336, 357, 388, 390, 420, 425, 436, 453, 567, 579, 585, 615, 711, 742], "q = (0, 0, 1/2)": [62, 93, 107, 114, 145, 156, 169, 173, 198, 201, 213, 259, 289, 302, 328, 331, 365, 368, 383, 389, 391, 403, 467, 492, 560, 580, 587, 591, 721, 739], "q = (1/2, 1/2, 1/2)": [82, 102, 125, 138, 154, 159, 165, 171, 179, 193, 266, 268, 284, 298, 302, 333, 346, 361, 381, 383, 420, 430, 458, 476, 539, 615, 628, 662, 677, 693]}, "dispersion_cm-1": {"(ζ, 0, 0)": {"ζ = 0": [0, 0, 0, 95, 117, 119, 189, 199, 202, 216, 236, 259, 269, 291, 303, 332, 342, 361, 383, 398, 403, 414, 426, 448, 518, 524, 604, 612, 650, 735], "ζ = 1/2*": [-75, 75, 108, 122, 131, 164, 172, 188, 194, 208, 232, 259, 283, 305, 328, 342, 348, 360, 369, 397, 423, 427, 453, 457, 530, 566, 618, 624, 657, 745], "ζ = 1": [-119, 70, 118, 140, 154, 159, 177, 187, 197, 212, 215, 258, 292, 308, 317, 331, 341, 369, 371, 398, 421, 444, 467, 468, 535, 625, 634, 647, 667, 717]}, "(0, ζ, 0)": {"ζ = 0": [0, 0, 0, 95, 117, 119, 189, 199, 202, 216, 236, 259, 269, 291, 303, 332, 342, 361, 383, 398, 403, 414, 426, 448, 518, 524, 604, 612, 650, 735], "ζ = 1/2*": [68, 95, 123, 128, 139, 146, 167, 182, 204, 216, 242, 285, 303, 304, 317, 330, 342, 350, 366, 397, 414, 424, 442, 451, 554, 582, 603, 631, 688, 735], "ζ = 1": [-119, 70, 118, 140, 154, 159, 177, 187, 197, 212, 215, 258, 292, 308, 317, 331, 341, 369, 371, 398, 421, 444, 467, 468, 535, 625, 634, 647, 667, 717]}, "(0, 0, ζ)": {"ζ = 0": [0, 0, 0, 95, 117, 119, 189, 199, 202, 216, 236, 259, 269, 291, 303, 332, 342, 361, 383, 398, 403, 414, 426, 448, 518, 524, 604, 612, 650, 735], "ζ = 1/4*": [57, 73, 91, 124, 131, 154, 170, 175, 189, 200, 204, 260, 284, 294, 320, 348, 354, 361, 382, 388, 408, 411, 439, 472, 534, 547, 601, 609, 673, 745], "ζ = 1/2": [62, 93, 107, 114, 145, 156, 169, 173, 198, 201, 213, 259, 289, 302, 328, 331, 365, 368, 383, 389, 391, 403, 467, 492, 560, 580, 587, 591, 721, 739]}}, "density_of_states": {"bin_width_cm-1": 40, "percent_of_modes": [0, 2, 7, 9, 10, 6, 4, 8, 9, 10, 7, 5, 1, 3, 4, 5, 2, 3, 3], "percent_imaginary": 0.7}, "mean_frequency_cm-1": null, "zero_point_energy_meV_per_atom": null, "vibrational_entropy_J_per_K_mol_atoms": null, "isochoric_heat_capacity_J_per_K_mol_atoms": null}, "ground_state": {"method": "r²SCAN", "program": "our DFT code", "energy_above_hull_meV_per_atom": 44, "magnetic_order": "antiferromagnetic"}, "notes_on_the_results": {"notes": ["No Born charges could be had, so the LO–TO splitting is left out near Γ, and the top of each band of modes may be too low. So may the highest frequency, and any gap between the bands may be too wide or not be real.", "There are imaginary modes at 2 of the 8 wavevectors that were calculated. The lowest calculated mode is 119i cm⁻¹ at the zone-boundary point q = (1, 0, 0). It has 59% of its kinetic energy on O and 41% on Ca. O moves furthest. So the crystal would distort at 0 K, unless zero-point motion prevents it. Heat can make such a structure stable, which harmonic phonons can't show.", "The sums over the modes don't count as values, since they need every mode to be real. With every imaginary mode, which is 0.7% of all, taken as a real one of the same size, the sums over the zone give a mean frequency of 341 cm⁻¹, a zero-point energy of 63.3 meV per atom, and at 298 K an entropy of 20.0 and a heat capacity of 19.5 J/(K·mol of atoms). The lowest gap in the spectrum runs from 493 to 518 cm⁻¹.", "The forces are those of its calculated antiferromagnetic order at 0 K.", "The remaining notes are on the crystal's structure and ground state.", "In its magnetic order, a distortion shifts atoms by up to 0.02 Å, which is averaged out in the structure that is given.", "Without a U, the gap in r²SCAN of a compound with moments on an open d shell can be several times too narrow.", "The ground state leaves out spin–orbit coupling, which is strong on Rh, and can change or remove the moments, and with them the order and any gap."]}, "run_times": {"this_property": ["Our DFT code, r²SCAN single point, 151 runs (spin-polarised): from 24 s (20 atoms, 256 k-points) to 2.9 min (40 atoms, 128 k-points) on 16 vCPUs, summing to 3.4 h.", "Our DFT code, PBEsol+U single point, 12 runs (20 atoms, spin-polarised): from 10 s (24 k-points, light settings) to 22 s (36 k-points) on 4 vCPUs (Intel Xeon), summing to 3.2 min.", "Our DFT code, PBEsol+U single point (20 atoms, 392 k-points, spin-polarised): 47 s on 16 vCPUs (Intel Xeon).", "Our DFT code, PBEsol+U search for the lowest filling of the orbitals, 2 runs (20 atoms, 12 k-points, spin-polarised, light settings): 8 to 9 s each on 4 vCPUs (Intel Xeon).", "Our DFT code, PBEsol+U relaxation, 2 runs (20 atoms, spin-polarised): 28 s (192 k-points, 2 steps) and 47 s (90 k-points, 5 steps) on 16 vCPUs (Intel Xeon).", "Our DFT code, PBEsol+U single point with band energies, 2 runs (20 atoms, 392 k-points, spin-polarised): 38 s (bands at 14 k-points) and 92 s (bands at 437 k-points) on 16 vCPUs (Intel Xeon).", "phonopy, phonon spectrum and thermal properties from given force constants (10 atoms): 4 s on 4 vCPUs (AMD EPYC).", "phonopy, phonon density of states from given force constants (10 atoms): 3 s on 4 vCPUs (AMD EPYC).", "phonopy, phonon dispersion from given force constants (10 atoms): 3 s on 4 vCPUs (AMD EPYC).", "Together these used 56 vCPU-hours."]}}